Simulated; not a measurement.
{"series": "The ions of SiH₄₋ₙEtₙ, in the gas", "what_changes": "the number of H ligands that Et replaces, n", "about": "These values are gathered from the members' own records, and the series may have further members that aren't given here. A pair of members is compared in the methods that have both. The methods disagree on it if two put it in opposite orders, each by more than any stated margin, and it's otherwise too close to tell if one is within that margin. Signs are counted likewise. A percentage is null where the mean size is within the margin. Agreement between methods doesn't show that they're right.", "quantities": [{"quantity": "the vertical ionisation energy, in eV", "methods_and_checks": ["Single points in PySCF, in a triple-zeta basis with diffuse functions (quadruple zeta for CCSD(T)), on ωB97X-D3(BJ) structures, with a shared spin–orbit shift and, unless the value is vertical, zero-point energy. A member may never have been made. The check that follows covers only the members that are marked as within it. On 58 measured vertical ionisation energies of main-group molecules (all closed-shell, and mostly halides, hydrides and organics), ωB97M-V is off by a mean of 0.14 eV (1.3%), which passes the limit of 3% that was set beforehand, as do its trends."], "members": [{"member": "SiH4", "note": "It's within the check.", "ωB97M-V": 12.59, "PBE0-D3(BJ)": 12.42, "r²SCAN-D4": 12.29, "B2GP-PLYP-D3(BJ)": 12.68, "CCSD(T)": 12.81}, {"member": "SiH3Et", "ωB97M-V": 10.85, "PBE0-D3(BJ)": 10.65, "r²SCAN-D4": 10.54, "B2GP-PLYP-D3(BJ)": 10.84, "CCSD(T)": 10.97}, {"member": "SiH2Et2", "ωB97M-V": 10.23, "PBE0-D3(BJ)": 9.93, "r²SCAN-D4": 9.73, "B2GP-PLYP-D3(BJ)": 10.19, "CCSD(T)": 10.37}, {"member": "SiHEt3", "ωB97M-V": 9.89, "PBE0-D3(BJ)": 9.56, "r²SCAN-D4": 9.3, "B2GP-PLYP-D3(BJ)": 9.83, "CCSD(T)": 10.03}, {"member": "SiEt4", "ωB97M-V": 9.62, "PBE0-D3(BJ)": 9.24, "r²SCAN-D4": 8.95, "B2GP-PLYP-D3(BJ)": 9.55}], "agreement": {"margin": 0.05, "all methods": {"on_each_member's_sign": {"agree": 5, "disagree": 0}, "on_each_pair's_order": {"agree": 10, "disagree": 0}}, "PBE0-D3(BJ) against ωB97M-V": {"on_each_member's_sign": {"agree": 5, "disagree": 0}, "on_each_pair's_order": {"agree": 10, "disagree": 0}, "mean_difference": -0.276, "mean_absolute_difference_as_percent_of_the_mean_size": 2.6, "mean_absolute_difference_in_changes_between_members_as_percent_of_their_mean_size": 8.0}, "r²SCAN-D4 against ωB97M-V": {"on_each_member's_sign": {"agree": 5, "disagree": 0}, "on_each_pair's_order": {"agree": 10, "disagree": 0}, "mean_difference": -0.474, "mean_absolute_difference_as_percent_of_the_mean_size": 4.5, "mean_absolute_difference_in_changes_between_members_as_percent_of_their_mean_size": 14.8}, "B2GP-PLYP-D3(BJ) against ωB97M-V": {"on_each_member's_sign": {"agree": 5, "disagree": 0}, "on_each_pair's_order": {"agree": 10, "disagree": 0}, "mean_difference": -0.018, "mean_absolute_difference_as_percent_of_the_mean_size": 0.5, "mean_absolute_difference_in_changes_between_members_as_percent_of_their_mean_size": 5.4}, "CCSD(T) against ωB97M-V": {"on_each_member's_sign": {"agree": 4, "disagree": 0}, "on_each_pair's_order": {"agree": 6, "disagree": 0}, "mean_difference": 0.155, "mean_absolute_difference_as_percent_of_the_mean_size": 1.4, "mean_absolute_difference_in_changes_between_members_as_percent_of_their_mean_size": 3.4}}}, {"quantity": "the adiabatic ionisation energy, in eV", "methods_and_checks": ["Single points in PySCF, in a triple-zeta basis with diffuse functions (quadruple zeta for CCSD(T)), on ωB97X-D3(BJ) structures, with a shared spin–orbit shift and, unless the value is vertical, zero-point energy. A member may never have been made. Each ion has the lowest form that any start reached. Other isomers weren't searched for, and may lie lower. The check that follows covers only the members that are marked as within it. On 34 measured adiabatic ionisation energies of main-group molecules (mostly small hydrides, halides and alkyls, and none of Ga, In, Sn or Zn), ωB97M-V is off by a mean of 0.16 eV (1.6%), which passes the limit of 3% that was set beforehand, as do its trends."], "members": [{"member": "SiH4", "note": "SiH4⁺ has 1 new H–H contact at a bonding distance (0.79 Å). So this value isn't comparable with an intact ion's.", "ωB97M-V": 10.89, "PBE0-D3(BJ)": 10.78, "r²SCAN-D4": 10.77, "B2GP-PLYP-D3(BJ)": 10.85, "CCSD(T)": 10.97}, {"member": "SiH3Et", "ωB97M-V": 9.73, "PBE0-D3(BJ)": 9.6, "r²SCAN-D4": 9.51, "B2GP-PLYP-D3(BJ)": 9.69, "CCSD(T)": 9.83}, {"member": "SiH2Et2", "ωB97M-V": 9.28, "PBE0-D3(BJ)": 9.12, "r²SCAN-D4": 9.02, "B2GP-PLYP-D3(BJ)": 9.25, "CCSD(T)": 9.39}, {"member": "SiHEt3", "ωB97M-V": 8.91, "PBE0-D3(BJ)": 8.74, "r²SCAN-D4": 8.63, "B2GP-PLYP-D3(BJ)": 8.9, "CCSD(T)": 9.04}, {"member": "SiEt4", "ωB97M-V": 8.64, "PBE0-D3(BJ)": 8.45, "r²SCAN-D4": 8.34, "B2GP-PLYP-D3(BJ)": 8.62}], "agreement": {"margin": 0.05, "all methods": {"on_each_member's_sign": {"agree": 5, "disagree": 0}, "on_each_pair's_order": {"agree": 10, "disagree": 0}}, "PBE0-D3(BJ) against ωB97M-V": {"on_each_member's_sign": {"agree": 5, "disagree": 0}, "on_each_pair's_order": {"agree": 10, "disagree": 0}, "mean_difference": -0.152, "mean_absolute_difference_as_percent_of_the_mean_size": 1.6, "mean_absolute_difference_in_changes_between_members_as_percent_of_their_mean_size": 3.8}, "r²SCAN-D4 against ωB97M-V": {"on_each_member's_sign": {"agree": 5, "disagree": 0}, "on_each_pair's_order": {"agree": 10, "disagree": 0}, "mean_difference": -0.236, "mean_absolute_difference_as_percent_of_the_mean_size": 2.5, "mean_absolute_difference_in_changes_between_members_as_percent_of_their_mean_size": 7.9}, "B2GP-PLYP-D3(BJ) against ωB97M-V": {"on_each_member's_sign": {"agree": 5, "disagree": 0}, "on_each_pair's_order": {"agree": 10, "disagree": 0}, "mean_difference": -0.028, "mean_absolute_difference_as_percent_of_the_mean_size": 0.3, "mean_absolute_difference_in_changes_between_members_as_percent_of_their_mean_size": 1.5}, "CCSD(T) against ωB97M-V": {"on_each_member's_sign": {"agree": 4, "disagree": 0}, "on_each_pair's_order": {"agree": 6, "disagree": 0}, "mean_difference": 0.105, "mean_absolute_difference_as_percent_of_the_mean_size": 1.1, "mean_absolute_difference_in_changes_between_members_as_percent_of_their_mean_size": 2.5}}}, {"quantity": "the peak of the total cross section for ionisation by electrons, in Å²", "methods_and_checks": ["The binary-encounter-Bethe (BEB) model, on PySCF's Hartree–Fock orbitals with its threshold moved to DFT's ionisation energy, or on G₀W₀'s levels from ωB97X-D3(BJ). Both have core potentials beyond Ne. On 13 measured peak cross sections of main-group molecules (etchants, CO2 and halides of Si, Ga, Ge and Sn), BEB on Hartree–Fock's levels is off by a mean of 1.54 Å² (20.6%), and it misses the limits that were set beforehand (20% in values, 50% in their differences, and 85% of those with the right sign). On those 13, BEB on G₀W₀'s levels is off by 22.7%, and misses the limits too. On 7 more (alcohols, oxides of nitrogen and C2H2), which are too few to judge, the two are off by 12.5% and 20.6%, or 16.1% and 19.5% with a rough value for SiMe4."], "members": [{"member": "SiH4", "BEB on Hartree–Fock's levels": 5.17, "BEB on G₀W₀'s levels": 5.05}, {"member": "SiH3Et", "BEB on Hartree–Fock's levels": 9.83, "BEB on G₀W₀'s levels": 10.6}, {"member": "SiH2Et2", "BEB on Hartree–Fock's levels": 14.9, "BEB on G₀W₀'s levels": 16.4}, {"member": "SiHEt3", "BEB on Hartree–Fock's levels": 20.4, "BEB on G₀W₀'s levels": 22.3}, {"member": "SiEt4", "BEB on Hartree–Fock's levels": 25.9, "BEB on G₀W₀'s levels": 28.3}], "agreement": {"BEB on G₀W₀'s levels against BEB on Hartree–Fock's levels": {"on_each_member's_sign": {"agree": 5, "disagree": 0}, "on_each_pair's_order": {"agree": 10, "disagree": 0}, "mean_difference": 1.29, "mean_absolute_difference_as_percent_of_the_mean_size": 8.8, "mean_absolute_difference_in_changes_between_members_as_percent_of_their_mean_size": 11.9}}}, {"quantity": "the mean static electronic polarisability, in Å³", "methods_and_checks": ["ωB97M-V without its VV10 term, in PySCF, with all electrons in x2c-TZVPPall and diffuse functions. The polarisability is the electronic part alone, from the dipole in small static fields. The check that follows covers only the members that are marked as within it. On 16 measured polarisabilities (of hydrides, halides, three metallocenes and OsO4), ωB97M-V is off by a mean of 0.31 Å³ (3.6%), which passes the limit of 6% that was set beforehand, as do its trends."], "members": [{"member": "SiH4", "note": "It's within the check.", "ωB97M-V": 4.61}, {"member": "SiH3Et", "ωB97M-V": 8.2}, {"member": "SiH2Et2", "ωB97M-V": 11.7}, {"member": "SiHEt3", "ωB97M-V": 15.2}, {"member": "SiEt4", "ωB97M-V": 18.6}]}]}